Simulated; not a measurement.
{"formula": "InP", "space_group": "F-43m", "property": "phonon spectrum", "method": {"name": "harmonic phonons by finite displacements in r²SCAN+rVV10", "program": "The DFT code for the forces and phonopy 4.13 for the interpolation, with our own scripts for the force constants and sums", "known_error": "In our tests of r²SCAN on insulators without moments, the highest optical frequency at Γ, without any longitudinal shift, was typically 1.3% from the measured one (91 crystals) and the entropy at 298 K 1.2% (62), with nine in ten within about 6 and 4%, but one soft polar mode was 30% too low."}, "notes": ["The force constants are from frozen waves at 11 distinct wavevectors, on a superlattice that is at least 20 Å across.", "The LO–TO splitting is from Born charges and ε∞ found by perturbation theory with r²SCAN.", "The optical frequencies at Γ are without the shift of the longitudinal modes.", "The sums over the modes are given whether or not the crystal survives to each temperature, and leave out anharmonicity and thermal expansion.", "An instability between the calculated wavevectors could be missed, as could a weak one to a uniform strain.", "The Debye temperature is that of a Debye spectrum with the same mean frequency, and can lie far from the usual one, which rests on the sound waves.", "The dispersion's lines are in the reciprocal axes of the conventional cell, and run from Γ up to the wave that doubles the primitive cell. A point with * is interpolated, which is least sure for the lowest branches, and can make a real mode imaginary. At ζ = 0 the longitudinal modes have their shift for that direction."], "caution": "The crystal's structure or ground state is in some doubt; see the notes after the results.", "structure": {"cell": {"a": 5.886}, "sites": [["In", "4a", 0, 0, 0], ["P", "4c", 0.25, 0.25, 0.25]], "relaxed_in": "r²SCAN+rVV10", "starting_structure": "a measured one from the Crystallography Open Database"}, "values": {"has_imaginary_modes": false, "highest_frequency_cm-1": 346, "optical_frequencies_at_gamma_cm-1": [300, 300, 300], "highest_longitudinal_frequency_at_gamma_cm-1": 342, "frequencies_at_zone_boundary_cm-1": {"L": [53, 53, 166, 308, 308, 334], "X": [67, 67, 179, 319, 319, 327]}, "dispersion_cm-1": {"(ζ, 0, 0)": {"ζ = 0": [0, 0, 0, 300, 300, 342], "ζ = 1/4*": [39, 39, 63, 304, 304, 339], "ζ = 1/2": [60, 60, 121, 310, 310, 337], "ζ = 3/4*": [66, 66, 163, 317, 317, 331], "ζ = 1": [67, 67, 179, 319, 319, 327]}, "(ζ, ζ, 0)": {"ζ = 0": [0, 0, 0, 300, 300, 342], "ζ = 1/4": [39, 55, 91, 302, 306, 341], "ζ = 1/2": [62, 88, 141, 308, 310, 343], "ζ = 3/4": [68, 93, 164, 309, 315, 343], "ζ = 1": [67, 67, 179, 319, 319, 327]}, "(ζ, ζ, ζ)": {"ζ = 0": [0, 0, 0, 300, 300, 342], "ζ = 1/8*": [28, 28, 62, 302, 302, 342], "ζ = 1/4*": [45, 45, 115, 306, 306, 339], "ζ = 3/8*": [52, 52, 152, 308, 308, 335], "ζ = 1/2": [53, 53, 166, 308, 308, 334]}}, "density_of_states": {"bin_width_cm-1": 20, "percent_of_modes": [0, 1, 7, 18, 9, 1, 2, 9, 3, 0, 0, 0, 0, 0, 0, 32, 8, 9]}, "mean_frequency_cm-1": 208, "mean_frequency_by_element_cm-1": {"In": 122, "P": 293}, "debye_temperature_of_the_mean_frequency_K": 398, "widest_gap_cm-1": 121, "branch_groups": [{"branches": 3, "range_cm-1": [0, 179], "kinetic_energy_percent": {"In": 89, "P": 11}}, {"branches": 3, "range_cm-1": [300, 346], "kinetic_energy_percent": {"P": 89, "In": 11}}], "zero_point_energy_meV_per_atom": 38.6, "vibrational_free_energy_meV_per_atom": {"50 K": 38, "100 K": 34, "200 K": 16, "298 K": -13, "600 K": -140, "1000 K": -368}, "vibrational_entropy_J_per_K_mol_atoms": {"50 K": 4.5, "100 K": 11.4, "200 K": 23.1, "298 K": 31.7, "600 K": 48.1, "1000 K": 60.7}, "isochoric_heat_capacity_J_per_K_mol_atoms": {"50 K": 7.3, "100 K": 13.3, "200 K": 20.1, "298 K": 22.5, "600 K": 24.3, "1000 K": 24.7}, "isochoric_specific_heat_at_298_K_J_per_g_K": 0.308, "mean_on_site_force_constant_N_per_m": {"In": 144, "P": 168}, "rms_displacement_along_one_axis_at_298_K_Å": {"In": 0.101, "P": 0.094}, "rms_displacement_along_one_axis_at_0_K_Å": {"In": 0.041, "P": 0.049}}, "measured": ["The measured heat capacity is 22.75 J/(K·mol of atoms), at 300 K (quoted by Nath et al., arXiv:1603.06924, 2016).", "The measured standard entropy is 31.05 J/(K·mol of atoms), at 298 K, by adiabatic calorimetry (Yamaguchi et al., Journal of the Japan Institute of Metals and Materials, 1996).", "The measured highest Raman-active phonon that isn't an LO mode is 304 cm⁻¹, at room temperature, by Raman scattering, on a single crystal (Park and Chung, Nanoscale Research Letters, 2019).", "A measured heat capacity is at constant pressure, and so tends to lie above one at constant volume. It also includes any share of the spins and of the conduction electrons.", "A measured entropy includes any share of the spins and of the conduction electrons, and what expansion adds, which a value at a fixed volume leaves out.", "A measured frequency includes anharmonicity, which a harmonic one leaves out, and a mode that the measurement doesn't see can lie higher.", "Measured: Debye temperature 422 K (300 K, calorimetric).", "Measured: Debye temperature 425 K (quoted as acoustic-phonon Debye temperature, approximate).", "Measured: heat capacity 23.5 J/(K·mol of atoms) (zincblende).", "Measured: heat capacity 22.72 J/(K·mol of atoms) (cubic).", "Measured: heat capacity 45.44 J/(mol K) (cubic).", "Measured: highest zone-centre phonon 302 cm⁻¹ (zinc blende, confocal micro-Raman).", "Measured: highest zone-centre phonon 306.9 cm⁻¹ (zinc blende (B3), confocal micro-Raman).", "Measured: standard entropy 59.8 J/(mol K), or 29.9 J/(K·mol of atoms) (298.15 K, evaluated compilation).", "Measured: standard entropy 59.8 J/(mol K), or 29.9 J/(K·mol of atoms) (298 K).", "Measured: zone-centre LO phonon 345 cm⁻¹ (zincblende).", "Measured: zone-centre LO phonon 344 cm⁻¹ (298 K).", "Measured: zone-centre LO phonon 43 meV (zincblende)."], "ground_state": {"method": "r²SCAN+rVV10", "program": "dft", "energy_above_hull_meV_per_atom": 0, "magnetic_order": "none"}, "notes_on_the_results": {"notes": ["The zone's boundary is listed only where a wave doubles the cell. The softest mode there has 83% of its kinetic energy on In and 17% on P, and moves the atoms mostly across the wavevector. In moves furthest.", "The remaining notes are on the crystal's structure and ground state.", "At its size, the gap in r²SCAN+rVV10 is typically 20 to 40% too narrow, by our tests, and can be under half the real one."]}, "run_times": {"this_property": ["r²SCAN+rVV10 single point, 10 runs: from 5 s (2 atoms, 8×8×8 k-mesh) to 98 s (8 atoms, 128 k-points) on 4 vCPUs (Intel Xeon), summing to 9.1 min.", "r²SCAN+rVV10 single point, 14 runs (16 atoms, 64 k-points): 40 s to 1.9 min each on 16 vCPUs (Intel Xeon), summing to 13 min.", "r²SCAN DFPT permittivity and Born charges with their ground state (2 atoms, 432 k-points, 1,536-point k-mesh for the field's response in a reduced basis): 64 s on 4 vCPUs (Intel Xeon).", "phonopy, phonon spectrum and thermal properties from given force constants (2 atoms): 2 s on 4 vCPUs (AMD EPYC).", "phonopy, phonon density of states from given force constants (2 atoms): 2 s on 4 vCPUs (AMD EPYC).", "phonopy, phonon dispersion from given force constants (2 atoms): 3 s on 4 vCPUs (AMD EPYC).", "Together these used 4.2 vCPU-hours."]}}